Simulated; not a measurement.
{"formula": "Rb2CuBr2Cl2", "space_group": "Cmce", "property": "electric field gradients and quadrupole couplings", "method": {"name": "r²SCAN+U+rVV10 (U = 3 eV on Cu)", "program": "dft", "known_error": "In our tests on 74 crystals, none a known magnet or with a U, 83 quadrupole couplings lay typically 10% from the measured ones, but small ones can be far off, and in four salts with nearly degenerate d orbitals Fe's Mössbauer splittings were mostly 1.6 to 3 times too large."}, "notes": ["The gradients are for atoms at rest. Vzz is the tensor's principal value of largest size. A coupling is the size of eQVzz/h, for the isotope's tabulated quadrupole moment Q (Stone, IAEA, INDC(NDS)-0833, 2021).", "The gradients are those of the magnetic state, whose order, uneven filling of the orbitals or slight distortion can give a site a gradient or an asymmetry that the structure's symmetry forbids. Where it makes a site's atoms differ, the largest is given. An NQR line leaves out the hyperfine field of that order, which would split it.", "The remaining notes are on the crystal's structure and ground state.", "In our tests on five chlorides and bromides, the gap in r²SCAN with a U was up to 1.5 eV too narrow.", "r²SCAN+U+rVV10 can choose the wrong magnetic order, or give one to a crystal that really has none."], "caution": "The crystal's structure or ground state is in some doubt; see the notes after the results.", "structure": {"cell": {"a": 16.241, "b": 7.136, "c": 7.137}, "sites": [["Rb", "8d", 0.3659, 0, 0], ["Cu", "4a", 0, 0, 0], ["Br", "8d", 0.1556, 0, 0], ["Cl", "8f", 0, 0.2235, 0.2234]], "relaxed_in": "r²SCAN+U+rVV10 (U = 3 eV on Cu)", "starting_structure": "a measured one from the Crystallography Open Database"}, "values": {"sites": {"Rb": {"Vzz_1e21_V_per_m2": 0.45, "asymmetry": 0.02, "isotope": "87Rb", "quadrupole_coupling_size_MHz": 1.45, "highest_NQR_line_MHz": 0.727}, "Cu": {"Vzz_1e21_V_per_m2": -11.3, "asymmetry": 0.02, "Vzz_axis": "at 90° to its shortest bond (to Cl)", "isotope": "63Cu", "quadrupole_coupling_size_MHz": 60.2, "highest_NQR_line_MHz": 30.1}, "Br": {"Vzz_1e21_V_per_m2": 25.3, "asymmetry": 0.15, "isotope": "79Br", "quadrupole_coupling_size_MHz": 189, "highest_NQR_line_MHz": 94.7}, "Cl": {"Vzz_1e21_V_per_m2": 14.9, "asymmetry": 0.2, "isotope": "35Cl", "quadrupole_coupling_size_MHz": 29.4, "highest_NQR_line_MHz": 14.8}}}, "ground_state": {"method": "r²SCAN+U+rVV10", "program": "dft", "energy_above_hull_meV_per_atom": 0, "magnetic_order": "antiferromagnetic"}, "notes_on_the_results": {"notes": ["Among the atoms of Cu, Vzz lies along 2 different directions.", "By Löwdin's projections, Cu's d orbitals hold 9.47 electrons, and dxy + dx²−y² − (dxz + dyz)/2 − dz² is −0.46, with z along the axis of Vzz. These counts move charge from anions to cations, so they compare only between sites with like neighbours, and to about 0.03 electron. A positive imbalance makes Vzz more positive, but uneven p orbitals, which aren't counted, often outweigh it.", "The remaining notes are on the crystal's structure and ground state.", "The electrons with a U may settle in several states, and this is the lowest that a search found in this cell."]}, "run_times": {"this_property": ["r²SCAN+U+rVV10 single point with electric field gradients (28 atoms, 60 k-points, spin-polarised): 62 s on 16 vCPUs (AMD EPYC).", "r²SCAN+U+rVV10 single point (28 atoms, 60 k-points, spin-polarised): 84 s on 16 vCPUs (AMD EPYC).", "Together these used 39 vCPU-minutes."]}}